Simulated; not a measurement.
{"material": "amorphous Be₀.₈La₀.₂O₁.₁ on GaN", "family": "amorphous insulators on GaN and silicon carbide", "design": {"channel": "GaN", "host": "Be", "guest": "La", "share": 0.2, "nitrogen": 0}, "what": "one cell of amorphous Be₀.₈La₀.₂O₁.₁", "formula": "Be48La12O66", "method": "Quenched from the melt with the learned potential PET-MAD, which also gave the vibrations, and relaxed with its cell in r²SCAN (our DFT code). The gap with vibrations is from one snapshot, so its difference from the gap at rest is noisy. A gap is at Γ. It passes over one filled level for every 20 anions, and up to as many empty ones that are spread over fewer than ten atoms. The optical permittivity is from r²SCAN in VASP.", "check_against_measurements": {"summary": "Barriers for holes were compared with 18 photoemission values from three groups, mostly of simple oxides on GaN. A change of insulator within one group's values was 0.63 eV off, against 1.03 eV for predicting no change, but among the metal oxides alone it was hardly better than predicting no change. Barriers for electrons failed the same check (1.6 eV off, no better than no change), and oxynitrides, the interface's own dipole and the other properties are unchecked.", "properties": {"barrier for holes": {"bar": "missed, with an error in a change of 0.63 eV, where 0.5 was allowed and predicting no change gives 1.03", "least_change_taken_as_resolved": "0.65 eV"}}, "failed": {"barrier for electrons": "an error in a change of 1.63 eV, against a bar of 0.50 and 1.60 for predicting no change"}}, "known_limit": "Against 12 measured cases on GaN and SiC, ten of this method's conduction edges were within about 0.8 eV, as often high as low. MgO's was about 3 eV too low, and that of an oxide of Al and Ti 1.5 eV too high. So a change in the barrier for electrons between insulators was no better than predicting none.", "caveats": ["By our own rule, a cell is partly crystallised if its cations' strongest Bragg peak is over half a perfect crystal's. Glassy ones have 0.15 to 0.4 of it, and some lie between.", "The hybrid's gaps of these glasses can miss those of real films by about 2 eV either way. Silica's is 9.9 eV against a measured 8.9 (Afanas'ev and Stesmans, 2000), and MgO's barriers on GaN are 2.3 eV for holes and 0.1 for electrons, against a measured 1.2 and 2.8 (Supardan and colleagues, 2019)."], "quench_ps": 14.7, "partly_crystallised": false, "density_g_cm3": 4.04, "optical_permittivity_zz": 3.248, "gap_ev": {"r2scan": 4.718, "hse06": 6.008, "dielectric_dependent_pbe0": 7.32, "dielectric_dependent_pbe0_with_vibrations": 6.86}, "cations": {"Be": {"anions_around": 3.667, "median_bond_angstrom": 1.612}, "La": {"anions_around": 7.583, "median_bond_angstrom": 2.543}}, "largest_force_left_ev_angstrom": 0.04, "structure_from_learned_potential": {"lattice_angstrom": [[10.919, 0.0, 0.0], [0.0, 10.919, 0.0], [0.0, 0.0, 10.919]], "sites_fractional": [["Be", 0.5079, 0.3688, 0.8736], ["Be", 0.889, 0.2628, 0.9004], ["O", 0.2777, 0.0731, 0.3156], ["O", 0.5327, 0.2607, 0.7837], ["Be", 0.085, 0.717, 0.6773], ["Be", 0.9065, 0.7649, 0.5061], ["O", 0.1189, 0.1232, 0.7004], ["Be", 0.043, 0.0616, 0.017], ["Be", 0.4698, 0.2959, 0.6382], ["O", 0.9153, 0.24, 0.7598], ["O", 0.3206, 0.1616, 0.8244], ["O", 0.6543, 0.749, 0.8463], ["Be", 0.4567, 0.1539, 0.8401], ["O", 0.3334, 0.1151, 0.0948], ["Be", 0.0923, 0.3004, 0.9655], ["O", 0.0526, 0.7596, 0.5338], ["Be", 0.1222, 0.1834, 0.5572], ["O", 0.5098, 0.5037, 0.1542], ["Be", 0.4255, 0.6171, 0.1835], ["La", 0.7109, 0.9554, 0.97], ["O", 0.6236, 0.3869, 0.9563], ["O", 0.1398, 0.3921, 0.0606], ["Be", 0.2013, 0.0898, 0.8113], ["O", 0.169, 0.2672, 0.2619], ["O", 0.4529, 0.7748, 0.4817], ["O", 0.2363, 0.9354, 0.5081], ["O", 0.7195, 0.9311, 0.2132], ["Be", 0.1013, 0.3898, 0.2154], ["Be", 0.937, 0.8702, 0.0895], ["La", 0.3571, 0.3483, 0.1173], ["La", 0.0192, 0.5048, 0.491], ["Be", 0.2822, 0.4852, 0.3615], ["O", 0.4668, 0.8174, 0.9837], ["O", 0.8209, 0.6921, 0.6336], ["O", 0.8126, 0.8999, 0.7805], ["Be", 0.722, 0.7936, 0.7109], ["Be", 0.8704, 0.1517, 0.0574], ["La", 0.1321, 0.7065, 0.2049], ["O", 0.5059, 0.0507, 0.9309], ["Be", 0.453, 0.8517, 0.1354], ["La", 0.9331, 0.0266, 0.6501], ["O", 0.886, 0.6809, 0.8635], ["Be", 0.9146, 0.8047, 0.8007], ["Be", 0.2275, 0.0064, 0.0581], ["Be", 0.0564, 0.2682, 0.7303], ["O", 0.3716, 0.3951, 0.9047], ["O", 0.2384, 0.771, 0.897], ["Be", 0.2922, 0.3054, 0.8049], ["O", 0.7522, 0.1008, 0.5516], ["Be", 0.7136, 0.9551, 0.5153], ["O", 0.2519, 0.2056, 0.4983], ["Be", 0.6271, 0.1395, 0.4666], ["O", 0.9567, 0.834, 0.23], ["La", 0.5826, 0.4261, 0.3737], ["O", 0.036, 0.5825, 0.7098], ["O", 0.3105, 0.6401, 0.086], ["La", 0.7346, 0.324, 0.6594], ["O", 0.7089, 0.3892, 0.1885], ["Be", 0.5183, 0.7253, 0.8711], ["O", 0.5752, 0.2019, 0.1044], ["Be", 0.3514, 0.0155, 0.2084], ["O", 0.0429, 0.8141, 0.0102], ["O", 0.0453, 0.8361, 0.7658], ["O", 0.8442, 0.8951, 0.477], ["Be", 0.754, 0.6867, 0.9385], ["Be", 0.636, 0.474, 0.0845], ["O", 0.3919, 0.9037, 0.7676], ["Be", 0.234, 0.343, 0.5702], ["Be", 0.6778, 0.2371, 0.2146], ["O", 0.6456, 0.2246, 0.3515], ["O", 0.6453, 0.6493, 0.4479], ["La", 0.3971, 0.5745, 0.6018], ["O", 0.1128, 0.0477, 0.1431], ["O", 0.906, 0.0078, 0.0508], ["O", 0.1558, 0.006, 0.9244], ["O", 0.7858, 0.4885, 0.7793], ["O", 0.6402, 0.856, 0.6063], ["O", 0.7684, 0.1816, 0.952], ["O", 0.1572, 0.5074, 0.285], ["O", 0.5421, 0.4185, 0.5879], ["O", 0.3737, 0.5987, 0.3348], ["O", 0.1431, 0.3283, 0.8359], ["Be", 0.9518, 0.7022, 0.9895], ["Be", 0.4445, 0.7177, 0.3548], ["O", 0.4966, 0.7476, 0.2235], ["Be", 0.183, 0.1352, 0.2231], ["Be", 0.7709, 0.469, 0.9214], ["Be", 0.8817, 0.5936, 0.743], ["O", 0.9578, 0.412, 0.2079], ["O", 0.2972, 0.8834, 0.1242], ["O", 0.239, 0.4736, 0.5006], ["Be", 0.277, 0.2488, 0.3649], ["Be", 0.3199, 0.7749, 0.7736], ["O", 0.0547, 0.0889, 0.4621], ["O", 0.0824, 0.3198, 0.5953], ["O", 0.4201, 0.6601, 0.7965], ["O", 0.8875, 0.3944, 0.9722], ["O", 0.8202, 0.7823, 0.0426], ["La", 0.906, 0.0258, 0.3102], ["O", 0.9988, 0.1968, 0.9872], ["La", 0.7591, 0.7203, 0.2433], ["La", 0.1858, 0.5477, 0.8958], ["Be", 0.4412, 0.9303, 0.8914], ["Be", 0.1813, 0.8191, 0.5531], ["O", 0.8267, 0.198, 0.1866], ["O", 0.0191, 0.5937, 0.052], ["Be", 0.9718, 0.4594, 0.0704], ["O", 0.4935, 0.9859, 0.1851], ["Be", 0.5904, 0.7625, 0.5114], ["O", 0.2368, 0.7342, 0.6572], ["Be", 0.6569, 0.2551, 0.9982], ["Be", 0.3209, 0.7678, 0.0144], ["Be", 0.6054, 0.9756, 0.278], ["Be", 0.4813, 0.0946, 0.0766], ["O", 0.5185, 0.1807, 0.559], ["O", 0.8804, 0.6575, 0.4077], ["O", 0.3326, 0.3511, 0.6741], ["O", 0.6029, 0.9927, 0.4169], ["O", 0.797, 0.4587, 0.5076], ["Be", 0.1966, 0.0498, 0.437], ["O", 0.3697, 0.3571, 0.334], ["Be", 0.774, 0.6049, 0.5068], ["O", 0.7229, 0.5745, 0.0219], ["Be", 0.8422, 0.3418, 0.1902], ["Be", 0.1203, 0.8576, 0.8942], ["La", 0.4319, 0.9847, 0.5714]]}, "structure_after_r2scan": {"lattice_angstrom": [[10.95, 0.048, -0.06], [0.048, 10.953, -0.062], [-0.06, -0.062, 10.814]], "sites_fractional": [["Be", 0.5073, 0.3704, 0.8772], ["Be", 0.8907, 0.2638, 0.9002], ["O", 0.2764, 0.0588, 0.3175], ["O", 0.5329, 0.2607, 0.7885], ["Be", 0.082, 0.7091, 0.6782], ["Be", 0.9018, 0.7599, 0.5067], ["O", 0.1251, 0.1202, 0.6937], ["Be", 0.0426, 0.0632, 0.0182], ["Be", 0.4695, 0.2958, 0.6397], ["O", 0.9189, 0.2391, 0.7587], ["O", 0.322, 0.1621, 0.8206], ["O", 0.6557, 0.7503, 0.8469], ["Be", 0.4576, 0.1531, 0.8382], ["O", 0.3344, 0.1167, 0.0956], ["Be", 0.0923, 0.2999, 0.9657], ["O", 0.0475, 0.7411, 0.5321], ["Be", 0.1321, 0.1816, 0.5496], ["O", 0.5103, 0.5068, 0.1567], ["Be", 0.4243, 0.6199, 0.1823], ["La", 0.7099, 0.9558, 0.9695], ["O", 0.6248, 0.3895, 0.9583], ["O", 0.1383, 0.3922, 0.0623], ["Be", 0.2044, 0.0885, 0.8088], ["O", 0.177, 0.2696, 0.2653], ["O", 0.4528, 0.7825, 0.4822], ["O", 0.2264, 0.9044, 0.4826], ["O", 0.7176, 0.9315, 0.2116], ["Be", 0.1041, 0.391, 0.2166], ["Be", 0.9387, 0.8719, 0.0911], ["La", 0.3572, 0.3463, 0.122], ["La", 0.0156, 0.5012, 0.4852], ["Be", 0.281, 0.495, 0.3635], ["O", 0.467, 0.8188, 0.9806], ["O", 0.8191, 0.6905, 0.6356], ["O", 0.8151, 0.9006, 0.7822], ["Be", 0.7236, 0.7947, 0.7119], ["Be", 0.8699, 0.1521, 0.0555], ["La", 0.1386, 0.7133, 0.2098], ["O", 0.5043, 0.0491, 0.9282], ["Be", 0.4553, 0.853, 0.1325], ["La", 0.9365, 0.0265, 0.6523], ["O", 0.8866, 0.6815, 0.8652], ["Be", 0.9155, 0.8037, 0.8013], ["Be", 0.2275, 0.0103, 0.0567], ["Be", 0.0586, 0.2671, 0.7266], ["O", 0.3714, 0.3942, 0.9113], ["O", 0.2382, 0.7718, 0.8943], ["Be", 0.2928, 0.3058, 0.8075], ["O", 0.7561, 0.1013, 0.5502], ["Be", 0.7135, 0.9554, 0.5191], ["O", 0.2608, 0.219, 0.5014], ["Be", 0.6258, 0.138, 0.4674], ["O", 0.9587, 0.8373, 0.2332], ["La", 0.5877, 0.4296, 0.3744], ["O", 0.0342, 0.5776, 0.7154], ["O", 0.3115, 0.6434, 0.0833], ["La", 0.7342, 0.3219, 0.6609], ["O", 0.7101, 0.3916, 0.1904], ["Be", 0.5207, 0.7249, 0.872], ["O", 0.5766, 0.2024, 0.1015], ["Be", 0.3518, 0.0123, 0.2061], ["O", 0.0439, 0.8156, 0.0098], ["O", 0.0444, 0.8334, 0.7624], ["O", 0.8451, 0.8934, 0.4815], ["Be", 0.7558, 0.6879, 0.9397], ["Be", 0.635, 0.4766, 0.0861], ["O", 0.3857, 0.9048, 0.7608], ["Be", 0.235, 0.3496, 0.5741], ["Be", 0.6789, 0.2386, 0.2148], ["O", 0.6444, 0.2237, 0.352], ["O", 0.6362, 0.6452, 0.4593], ["La", 0.4037, 0.5752, 0.6], ["O", 0.1145, 0.0526, 0.1437], ["O", 0.9069, 0.0091, 0.0514], ["O", 0.1553, 0.0075, 0.922], ["O", 0.7861, 0.4878, 0.7832], ["O", 0.6412, 0.86, 0.6094], ["O", 0.769, 0.1824, 0.9474], ["O", 0.1578, 0.5103, 0.2848], ["O", 0.5426, 0.4131, 0.5884], ["O", 0.3676, 0.609, 0.3338], ["O", 0.1439, 0.3253, 0.8361], ["Be", 0.9547, 0.7025, 0.9919], ["Be", 0.4423, 0.7243, 0.3546], ["O", 0.4972, 0.7504, 0.2232], ["Be", 0.1856, 0.1351, 0.2303], ["Be", 0.7709, 0.4698, 0.9257], ["Be", 0.8812, 0.5911, 0.7458], ["O", 0.9601, 0.4116, 0.2138], ["O", 0.2986, 0.8864, 0.1201], ["O", 0.2375, 0.4796, 0.5034], ["Be", 0.2786, 0.2686, 0.3733], ["Be", 0.3183, 0.7739, 0.7703], ["O", 0.0624, 0.0848, 0.4545], ["O", 0.0823, 0.3183, 0.5915], ["O", 0.4218, 0.6611, 0.7958], ["O", 0.8863, 0.3942, 0.9787], ["O", 0.8223, 0.7839, 0.0442], ["La", 0.8979, 0.0274, 0.3115], ["O", 0.9986, 0.1975, 0.9872], ["La", 0.7557, 0.7189, 0.2394], ["La", 0.1892, 0.5475, 0.8926], ["Be", 0.4389, 0.93, 0.8862], ["Be", 0.1767, 0.7971, 0.5463], ["O", 0.8257, 0.2005, 0.1848], ["O", 0.0202, 0.5954, 0.0568], ["Be", 0.9765, 0.4611, 0.0742], ["O", 0.4945, 0.9869, 0.1827], ["Be", 0.588, 0.7661, 0.5165], ["O", 0.2339, 0.7246, 0.6572], ["Be", 0.6568, 0.2555, 0.9946], ["Be", 0.3207, 0.7695, 0.0122], ["Be", 0.6042, 0.9762, 0.2774], ["Be", 0.4814, 0.0954, 0.0751], ["O", 0.519, 0.176, 0.5641], ["O", 0.8683, 0.6546, 0.4068], ["O", 0.3336, 0.3596, 0.68], ["O", 0.6025, 0.9928, 0.4177], ["O", 0.7948, 0.4571, 0.5102], ["Be", 0.1827, 0.0157, 0.4165], ["O", 0.3727, 0.369, 0.3383], ["Be", 0.7689, 0.6031, 0.5112], ["O", 0.7225, 0.5781, 0.0259], ["Be", 0.8439, 0.3442, 0.1867], ["Be", 0.1203, 0.8577, 0.8928], ["La", 0.4186, 0.9896, 0.5603]]}, "run_times": ["r²SCAN and HSE06 on the channel's crystal in our DFT code (4 atoms): 11 s on 16 vCPUs (Intel Xeon).", "melt, quench and vibrations of the glass with PET-MAD, 6 runs (126 atoms): 3,064 to 4,142 s each on 4 vCPUs (AMD EPYC).", "r²SCAN relaxation of the glass in our DFT code, 6 runs (126 atoms): 111 to 193 s each on 16 vCPUs (AMD EPYC, Intel Xeon).", "levels of the glass in our DFT code, once with HSE06 and twice with dielectric-dependent PBE0, 6 runs (126 atoms): 184 to 277 s each on 16 vCPUs (AMD EPYC, Intel Xeon).", "melt and quench of the insulator on the channel with PET-MAD, 10 runs (324 atoms): 1,222 to 2,664 s each on 16 vCPUs (AMD EPYC, Intel Xeon).", "r²SCAN relaxation of the stack in our DFT code, 10 runs (414 atoms): 381 to 1,903 s each on 16 vCPUs (Intel Xeon)."]}